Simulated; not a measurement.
{"formula": "SrZrO3", "space_group": "Pnma", "property": "core-level shift in X-ray photoemission", "of": {"line": "O 1s", "reference": "IrO₂, in space group 136"}, "method": {"name": "r²SCAN without spin–orbit coupling, with a core electron taken out of one atom in a supercell of 80 atoms, and the valence electrons relaxed (ΔSCF). Our own script subtracts the reference crystal's result", "program": "VASP 6.6.1, with our DFT code and pydefect 0.10.1 for a charged supercell's images", "known_error": "In our tests on 16 lines of oxides with a gap, 11 shifts were 0.4 to 1.5 eV above the measured ones, by 1.1 on average, and the others, which were Ti's and those of the narrow-gap Bi₂O₂Se, were up to 0.8 below them."}, "notes": ["The hole leaves the supercell charged. The screening part includes a correction of +0.47 eV for its periodic images, with the electrons' permittivity of 4.2 to 4.3 that our DFT code gives in r²SCAN.", "Counted from the valence band's top, as the known error's measurements of such crystals are too, a shift tells as much of that top as of the atom's charge. Counted from the Fermi level, as most spectra are, the line would lie higher by up to that top's real distance from the conduction band. The top is r²SCAN's, whose error differs between kinds of state, so a small shift between two crystals with unlike tops may be the functional's.", "The sites of O are numbered as the structure lists them, and a value without a site is the mean over its atoms.", "A positive shift is a higher binding energy than the reference's. The initial-state part is from the level's depth in the ground state, and the screening part is positive where the hole is screened less well than in the reference. Satellites, vibrations and surfaces are left out.", "The level's depth is from the crystal's own cell, and the screening part from two runs of the supercell with the same settings, with the hole and without. There the hole's atom is a species of its own, and the others may have softer PAW files.", "The reference was calculated at its measured structure.", "The remaining notes are on the crystal's structure and ground state.", "The gap in r²SCAN is typically 20 to 30% too narrow, by our tests."], "structure": {"cell": {"a": 5.839, "b": 8.209, "c": 5.794}, "sites": [["Sr", "4c", 0.0303, 0.25, 0.4933], ["Zr", "4a", 0, 0, 0], ["O", "4c", 0.4814, 0.25, 0.5744], ["O", "8d", 0.2147, 0.5393, 0.7145]], "relaxed_in": "r²SCAN", "starting_structure": "a measured one from the Crystallography Open Database"}, "values": {"binding_energy_from_the_valence_band_top_eV": 527.44, "binding_energy_shift_eV": -2.56, "initial_state_part_eV": -4.09, "screening_part_eV": 1.53, "binding_energy_from_the_valence_band_top_by_site_eV": {"O1": 527.42, "O2": 527.44}, "binding_energy_shift_by_site_eV": {"O1": -2.58, "O2": -2.56}, "initial_state_part_by_site_eV": {"O1": -4.1, "O2": -4.08}, "screening_part_by_site_eV": {"O1": 1.53, "O2": 1.53}, "counted_from": "the valence band's top", "reference_counted_from": "the Fermi level"}, "ground_state": {"method": "r²SCAN", "program": "our DFT code", "energy_above_hull_meV_per_atom": 0, "magnetic_order": "none"}, "run_times": {"this_property": ["Our DFT code, r²SCAN DFPT permittivity and Born charges with their ground state (20 atoms, 36 k-points, further k-points of its own for the field's response): 1.8 min on 4 vCPUs (Intel Xeon).", "pydefect, image-charge correction: 2 s on 4 vCPUs (Intel Xeon).", "Its runs, timed or not, include those on its reference."]}}